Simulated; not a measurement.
{"formula": "Na3Ca3InP4", "space_group": "P6_3mc", "property": "surface energy and band edges", "of": {"face": "(2 1 -3 0)", "termination": "Na (out of NaCa), with Ca at 0.29 Å, Na (out of NaInP) at 0.42 Å, P at 0.61 Å, P at 1.18 Å, NaCa at 1.77 Å, P at 1.96 Å, InP (out of NaInP) at 2.41 Å, Ca (out of NaCa) at 2.84 Å and NaCa at 3.04 Å beneath it as cut"}, "method": {"name": "r²SCAN on a slab, with HSE06 for the band edges that are marked so", "program": "dft", "known_error": "In our tests on ten faces, ionisation energies were on average 0.4 eV off in HSE06 and 0.8 in r²SCAN, and up to 1.1 and 1.7 too low (MgO), and seven faces' affinities 0.3 and 0.4 eV off on average, and up to 0.9 and 1.2; the surface energy is untested."}, "notes": ["The cut isn't flat, but goes round some atoms.", "The cut breaks 6.8 Ca–P (3.31 Å) and 6.8 Na–P (2.79 Å) bonds per nm², besides 3.4 Ca–In (3.27 Å) and 3.4 Ca–P (3.59 Å) contacts, for the two new faces together.", "The slab is bare and stoichiometric. A learned potential (PET-OMat) chose its cut and starting positions, from which r²SCAN relaxed it, with its middle held. A reconstruction may have been missed.", "The remaining notes are on the crystal's structure and ground state.", "The gap in r²SCAN is typically 20 to 30% too narrow, by our tests."], "values": {"surface_energy_J_per_m2": 0.54, "ionisation_energy_eV": 2.63, "electron_affinity_eV": 1.33, "ionisation_energy_hse06_eV": 2.82, "electron_affinity_hse06_eV": 1.16, "gap_at_face_eV": 1.3, "tensile_surface_stress_averaged_over_directions_N_per_m": -0.1, "outer_atoms_move_out_from_slab_middle_A": {"Na": -0.14}}, "structure": {"cell": {"a": 9.354, "c": 7.103}, "sites": [["Na", "6c", 0.1364, 0.8636, 0], ["Ca", "6c", 0.472, 0.528, 0.3372], ["In", "2b", "1/3", "2/3", 0.7171], ["P", "2b", "1/3", "2/3", 0.0799], ["P", "6c", 0.1862, 0.8138, 0.5988]], "relaxed_in": "r²SCAN", "starting_structure": "a measured one from the Crystallography Open Database", "slab": {"atoms": 132, "thickness_A": 18.4, "surface_cell": {"a": 7.1, "b": 24.75, "gamma": 90.0}}}, "ground_state": {"method": "r²SCAN", "program": "dft", "energy_above_hull_meV_per_atom": 5, "magnetic_order": "none"}, "run_times": {"this_property": ["The learned potential PET-OMat, first guess at the structure, which DFT may not use (22 atoms): 8 s on 4 vCPUs (Intel Xeon).", "The learned potential PET-OMat, screening and relaxations of candidate slabs, 3 runs (at most 128 atoms): from 65 s (1 face) to 6.0 min (12 faces) on 16 vCPUs, summing to 9.4 min.", "r²SCAN relaxation in a fixed cell, 6 runs (cell with vacuum): from 13 s (44 atoms, 6 k-points, 5 steps) to 3.4 min (132 atoms, 3 k-points, 4 steps) on 16 vCPUs, summing to 8.5 min.", "r²SCAN single point, 7 runs (cell with vacuum): from 16 s (88 atoms, 2 k-points) to 79 s (110 atoms, 6 k-points) on 16 vCPUs, summing to 5.3 min.", "r²SCAN single point, 5 runs: from 23 s (22 atoms, 3×3×3 k-mesh) to 67 s (66 atoms, 2 k-points, cell with vacuum) on 4 vCPUs (Intel Xeon), summing to 3.0 min.", "r²SCAN single point with band energies, 3 runs (cell with vacuum): from 43 s (66 atoms, 9 k-points, bands at 14 k-points) to 7.1 min (132 atoms, 3 k-points, bands at 10 k-points) on 16 vCPUs, summing to 12 min.", "r²SCAN single point with band energies, 2 runs (22 atoms, bands at 1 k-point): 25 s (36 k-points) and 27 s (3×3×3 k-mesh) on 4 vCPUs (Intel Xeon).", "HSE06 single point (22 atoms, 36 k-points): 39 s on 32 vCPUs (Intel Xeon).", "HSE06 single point, 3 runs (cell with vacuum): from 47 s (66 atoms, 2 k-points) to 7.7 min (88 atoms, 2 k-points) on 16 vCPUs, summing to 9.9 min.", "Together these used 13 vCPU-hours.", "These runs were for 3 cuts of its faces together."]}}